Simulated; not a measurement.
{"formula": "TiVI6", "space_group": "P-31m", "property": "effective masses", "method": {"name": "r²SCAN+U+rVV10 without spin–orbit coupling or phonons, as the bare bands' conductivity masses, averaged over each edge's carriers at 300 K", "program": "The DFT code and BoltzTraP2 26.3.1", "known_error": "We have no test on magnets, whose masses depend strongly on the functional and the U."}, "notes": ["A carrier's mass is the harmonic mean over directions.", "The distance to the next band is the least at one k-point, among the states within 0.1 eV of the edge.", "Spin–orbit coupling on its heavy atoms can change the masses markedly.", "The moments are held in their order, which a real crystal may have lost at 300 K. Another order, even of nearly the same energy, can halve or double a heavy mass.", "These masses can depend strongly on the U, and with the same U two codes differed by a quarter in one of our tests. Real carriers in such a crystal may hop as small polarons, which are left out.", "The remaining notes are on the crystal's structure and ground state.", "In our tests on five chlorides and bromides, the gap in r²SCAN with a U was up to 1.5 eV too narrow.", "r²SCAN+U+rVV10 can choose the wrong magnetic order, or give one to a crystal that really has none."], "values": {"electron_mass_mₑ": 2.6, "electron_masses_by_direction_mₑ": {"in the ab plane": 5.2, "along c": 1.3}, "electron_density_of_states_mass_mₑ": 2.4, "effective_density_of_conduction_states_at_300_K_per_cm3": 9.3e+19, "distance_to_the_next_conduction_band_of_its_spin_eV": 0.11, "hole_mass_mₑ": 2.0, "hole_masses_by_direction_mₑ": {"in the ab plane": 14, "along c": 0.73}, "hole_density_of_states_mass_mₑ": 7.9, "effective_density_of_valence_states_at_300_K_per_cm3": 5.5e+20, "distance_to_the_next_valence_band_of_its_spin_eV": 0.0}, "structure": {"cell": {"a": 7.094, "c": 6.616}, "sites": [["Ti", "1a", 0, 0, 0], ["V", "1b", 0, 0, 0.5], ["I", "6k", 0.3161, 0, 0.2442]], "relaxed_in": "r²SCAN+U+rVV10 (U = 1.4 eV on Ti and 1 eV on V)", "starting_structure": "a calculated one, made by putting other elements into a structure from the Materials Project or the Crystallography Open Database and relaxing it with the learned potential PET-OMat"}, "ground_state": {"method": "r²SCAN+U+rVV10", "program": "dft", "energy_above_hull_meV_per_atom": 11, "magnetic_order": "antiferromagnetic"}, "notes_on_the_results": {"notes": ["The magnetic cell is twice as large as the crystal's primitive cell. That folds the bands, so the next band can be the same one, brought from another wavevector."]}, "run_times": {"this_property": ["r²SCAN+U+rVV10 single point with band energies, 6 runs (16 atoms, 75 k-points, spin-polarised): from 33 s (bands at 1 k-point) to 4.3 min (bands at 320 k-points) on 16 vCPUs, summing to 13 min.", "BoltzTraP2, band interpolation and Boltzmann transport (16 atoms, 26 bands, 384 irreducible k-points): 9 s on 4 vCPUs (AMD EPYC).", "Together these used 3.4 vCPU-hours."]}}